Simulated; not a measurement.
{"formula": "BiOCl", "space_group": "P4/nmm", "property": "point defect", "of": {"defect": "Se on Cl's site"}, "method": {"name": "r²SCAN+rVV10 supercell at one k-point, searched from several starting structures in PBEsol, relaxed in VASP, given its energies by single points in our DFT code, corrected for its size, and set against HSE06's band edges", "program": "VASP 6.6.1 for the supercells' structures, with our DFT code for their energies, our DFT code for the band edges and the permittivity, and pydefect 0.10.1 for the correction", "known_error": "Twenty-four acceptors' levels were 0.26 eV from measured ones on average, and mostly too deep; formation energies were 0.5 eV off for Schottky and Frenkel pairs, nearly all in halides, and a like calculation of neutral oxygen vacancies was 0.8 eV off. All those tests but the oxygen vacancies' had VASP's energies for the supercells, and not our DFT code's. The cells weren't relaxed again in our DFT code, which would usually change the energies only slightly. A capture's relaxation and emission peak are more sensitive to that."}, "notes": ["Charges from +3 to −1 were calculated, in a supercell of 48 atoms whose images lie 10.7 Å apart. There, at one mean-value k-point, away from Γ, VASP relaxed 15 defect structures with PBEsol, and then, with r²SCAN+rVV10, the best at each charge that the defect held. A relaxation stops, often at its first step in the second functional, once it is predicted to gain under 4 meV more in the first or 8 meV in the second, and that gain is counted. One that runs out of steps may have up to 50 meV left. The size correction (after Kumagai and Oba) uses a static permittivity of 12 to 59 by axis.", "The remaining notes are on the crystal's structure and ground state.", "Without spin–orbit coupling, a wide gap in r²SCAN+rVV10 of an oxide of Bi is typically within about 10% of the measured edge of absorption.", "With spin–orbit coupling a gap in r²SCAN+rVV10 is usually too narrow, so it needn't be nearer the real one than the gap without."], "values": {"host_band_gap_eV": 3.58, "stable_charges": null, "transition_levels": [{"charges": "+3/+2", "above_valence_band_eV": null, "below_conduction_band_eV": null}, {"charges": "+2/+1", "above_valence_band_eV": null, "below_conduction_band_eV": null}, {"charges": "+1/0", "above_valence_band_eV": null, "below_conduction_band_eV": null}, {"charges": "0/-1", "above_valence_band_eV": null, "below_conduction_band_eV": null}], "formation_energy_with_fermi_level_at_valence_band_top_eV": {"+3": null, "+2": -0.67, "+1": null, "0": 1.28, "-1": 2.66}, "formation_energy_with_fermi_level_in_mid_gap_eV": 0.87, "growth_for_these_energies": {"favours_the_defect": "most", "chemical_potentials_from_elements_at_0_K_eV": {"Se": 0.0, "Cl": -1.72}, "in_equilibrium_with": ["elemental Se", "solid Bi₂O₂Se from the Materials Project"]}, "unpaired_electrons": {"+3": null, "+2": 1, "+1": null, "0": 1, "-1": 0}, "capture_of_a_carrier": {"charge_before": 0, "captures": "electron", "zero_phonon_line_eV": 2.2, "relaxation_energy_eV": 0.67, "mean_phonon_energy_meV": 30, "huang_rhys_factor": 21.9, "classical_barrier_to_nonradiative_capture_eV": 0.88, "emission_peak_if_radiative_eV": 1.53, "emission_width_at_300_K_eV": 0.46}}, "structure": {"origin_choice": 2, "cell": {"a": 3.887, "c": 7.377}, "sites": [["Bi", "2c", 0.25, 0.25, 0.17], ["O", "2a", 0.75, 0.25, 0], ["Cl", "2c", 0.25, 0.25, 0.6492]], "relaxed_in": "r²SCAN+rVV10", "starting_structure": "a measured one from the Crystallography Open Database"}, "ground_state": {"method": "r²SCAN+rVV10", "program": "our DFT code", "energy_above_hull_meV_per_atom": 0, "magnetic_order": "none"}, "notes_on_the_results": {"notes": ["Aligned by the mean electrostatic potential, HSE06's valence-band top lies 0.43 eV below r²SCAN+rVV10's, and its conduction-band bottom 0.18 eV above r²SCAN+rVV10's, whose gap is 2.96 eV with the supercell's settings. These values leave out spin–orbit coupling, which narrows the ground state's gap by 0.33 eV. Unless it is said below, a deep level stays put while those edges move, so its depth changes by that edge's shift.", "The formation energies and levels are from single points in our DFT code with r²SCAN+rVV10, at the same k-point, on the structures that VASP relaxed: the perfect cell's and the defect's at charges of +3, +2, +1, 0 and −1. The elements' energies are our DFT code's too, as the chemical potentials are. The structures, the spins, the orbitals that decide which states count and the relaxation that follows a capture are VASP's. So are r²SCAN's own gap and band edges above.", "At a charge of −1, it has 5 Bi at 2.97 to 3.40 Å, 4 O at 3.32 Å and 4 Cl at 3.47 Å, where Cl had 5 Bi at 3.05 to 3.54 Å, 4 O at 3.24 Å and 4 Cl at 3.52 Å. At a charge of 0, with one unpaired electron and 62% of the atoms' spin on one Se, it has 5 Bi at 3.09 to 3.34 Å, 4 Cl at 3.30 to 3.46 Å and 4 O at 3.40 Å, where Cl had 5 Bi at 3.05 to 3.54 Å, 4 O at 3.24 Å and 4 Cl at 3.52 Å. At a charge of +1, it has 4 Cl at 2.22 to 3.61 Å and 4 Bi at 3.04 to 3.31 Å, where Cl had 5 Bi at 3.05 to 3.54 Å, 4 O at 3.24 Å and 4 Cl at 3.52 Å (of which 1 Bi is now 3.54 Å away and 4 O are now 3.44 to 3.59 Å away), and lies 0.5 Å off the site, and one Cl atom has moved 0.8 Å towards the defect's site. At a charge of +2, with one unpaired electron and 59% of the atoms' spin on one Se, it has 4 Cl at 2.19 to 3.53 Å and 2 Bi at 3.11 to 3.22 Å, where Cl had 5 Bi at 3.05 to 3.54 Å, 4 O at 3.24 Å and 4 Cl at 3.52 Å (of which 3 Bi are now 3.37 to 3.87 Å away and 4 O are now 3.63 to 4.05 Å away), and lies 0.9 Å off the site. At a charge of +3, it has 4 Cl at 2.18 to 3.49 Å and 1 Bi at 3.05 Å, where Cl had 5 Bi at 3.05 to 3.54 Å, 4 O at 3.24 Å and 4 Cl at 3.52 Å (of which 4 Bi are now 3.37 to 4.05 Å away and 4 O are now 3.76 to 4.34 Å away), and lies 1.2 Å off the site.", "At a charge of 0 the defect can capture an electron from the conduction-band bottom, which frees 2.20 eV. The atoms then move, by 3.2 amu^½ Å in mass-weighted distance, and give 0.67 eV to phonons, so the emission peaks at 1.53 eV. Of that relaxation, 0.32 eV is the correction for the cell's size, mostly for the ions' polarisation beyond it. The motion and its forces are only those within the cell. By the forces that set off that motion, the phonons' mean energy is 30 meV, and so the Huang–Rhys factor is 22. That makes the band 0.34 eV wide at half its height in the cold, and 0.46 eV at 300 K. The two states' parabolas cross 0.88 eV up, which is the classical barrier to capture without light. Any error in HSE06's gap passes into these energies. Stiff modes rule the phonons' mean energy, so the Huang–Rhys factor is a lower bound. In our tests in GaN, this method's emission peaks were 0.15 to 0.9 eV too low.", "Cl₂ and O₂ are taken as no richer than at 1000 K and 1 bar, and all else is at 0 K. With the Fermi level near enough to the valence-band top, or less than 0.92 eV below the conduction-band bottom, its energy is below zero, so it would form until it had pushed the Fermi level back.", "The charges +2 and 0 came out stable by no more than this method's error, so they may not all be stable. Only the nearest neighbours are listed, so longer bonds may be left out. In such a compound of Bi, HSE06's gap may be too wide as well as too narrow, and the levels' depths err with it. The edges' error also passes into the formation energies of charged states, and of those with a shallow or localised carrier.", "At a charge of +1 this Se may be lower if it bonds to a chalcogen atom of the host's, which the search didn't try at that charge. So the values that this is likeliest to change aren't given, and the others are for the structures that were found.", "With two or more holes, this defect may have a lower structure than the search found, since the atoms around it can then bond or move in more ways than were tried. So the values that this is likeliest to change aren't given, and the others are for the structures that were found."]}, "run_times": {"this_property": ["Our DFT code, r²SCAN single point, 2 runs (6 atoms): 3 s (72 k-points) and 6 s (384 k-points) on 4 vCPUs (AMD EPYC).", "Our DFT code, r²SCAN single point with band energies, 4 runs (6 atoms, 72 k-points): from 4 s (bands at 10 k-points) to 7 s (bands at 51 k-points) on 4 vCPUs (AMD EPYC), summing to 22 s.", "Our DFT code, HSE06 single point with band energies (6 atoms, 75 k-points, bands at 4 k-points): 16 s on 16 vCPUs (AMD EPYC).", "Our DFT code, r²SCAN single point with band energies (6 atoms, 216 k-points, bands at 4 k-points): 6 s on 4 vCPUs (AMD EPYC).", "Our DFT code, r²SCAN DFPT Γ-point phonons, permittivity and Born charges with their ground state (6 atoms, 72 k-points, further k-points of its own for the field's response): 26 s on 4 vCPUs (AMD EPYC).", "Our DFT code, r²SCAN DFPT Γ-point phonons with their ground state (6 atoms, 300 k-points): 18 s on 16 vCPUs (AMD EPYC).", "pydefect, finite-size charge corrections, 18 runs: 1 to 3 s each on 4 vCPUs (AMD EPYC), summing to 37 s.", "Our DFT code, r²SCAN+rVV10 single point, 6 runs (48 atoms, 1 k-point): from 17 s (charged cell) to 40 s (spin-polarised, charged cell) on 4 vCPUs (Intel Xeon), summing to 2.8 min.", "Our DFT code, r²SCAN+rVV10 single point with band energies (6 atoms, 216 k-points, bands at 4 k-points): 13 s on 4 vCPUs (Intel Xeon).", "Its runs, timed or not, include those on the perfect crystal, and any on an element, but not those behind its hull of competing phases."]}}